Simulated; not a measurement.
{"formula": "Ag4Cu6F19", "space_group": "I23", "property": "band gap and magnetic moments under pressure", "method": {"name": "r²SCAN, from cells of slightly less and more volume with the shape and atoms relaxed, at 0 K", "program": "dft", "known_error": "In our tests of r²SCAN on nine mostly stiff crystals without moments, the gap's dE/d ln V was on average 1.0 eV from the measured one and its dE/dP 7 meV per GPa, though a soft crystal's error per GPa can be many times that, and those tests say nothing of a magnet's slopes."}, "notes": ["The remaining notes are on the crystal's structure and ground state.", "r²SCAN can choose the wrong magnetic order, or give one to a crystal that really has none."], "caution": "Some of these results are doubtful; see the notes after them.", "values": {"gap_slope_with_pressure_meV_per_GPa": -13.6, "gap_slope_with_log_volume_eV": 0.76, "least_direct_gap_slope_with_log_volume_eV": 0.59, "log_moment_slope_with_log_volume": -0.05, "hydrostatic_bulk_modulus_GPa": 55.6}, "structure": {"cell": {"a": 9.133}, "sites": [["Ag", "8c", 0.1464, 0.1464, 0.1464], ["Cu", "12e", 0.1673, 0.5, 0], ["F", "2a", 0, 0, 0], ["F", "12d", 0.3597, 0, 0], ["F", "24f", 0.0042, 0.2948, 0.3267]], "relaxed_in": "r²SCAN", "starting_structure": "a calculated one from the Alexandria database"}, "ground_state": {"method": "r²SCAN", "program": "dft", "energy_above_hull_meV_per_atom": 42, "band_gap_eV": 0.19, "magnetic_order": "antiferromagnetic"}, "notes_on_the_results": {"notes": ["With 1% less and more volume (steps of 0.01 in ln V), and the shape and atoms relaxed, in the same magnetic order, the pressure changes by +0.55 and −0.56 GPa, which is a bulk modulus of 55.6 GPa.", "The r²SCAN gap changes by −7 meV when squeezed and by +8 meV when stretched, so dE/d ln V is 0.76 eV and dE/dP is −13.6 meV per GPa.", "The least direct gap changes by −5 meV when squeezed and by +6 meV when stretched, so its dE/d ln V is 0.59 eV and its dE/dP is −10.5 meV per GPa.", "The integral of the spin density's size, which is 0.28 μB per atom, changes by +0.07% when squeezed and by −0.03% when stretched, so d ln m/d ln V is −0.05.", "A slope of under 1 eV in the volume is within the method's error, so even its sign is unsure.", "The remaining notes are on the crystal's structure and ground state.", "Without a U, the gap in r²SCAN of a compound with moments on an open d shell can be several times too narrow."]}, "run_times": {"this_property": ["r²SCAN relaxation in a fixed cell, 3 runs (58 atoms, 54 k-points, spin-polarised): from 62 s (1 step) to 1.7 min (5 steps) on 16 vCPUs (Intel Xeon), summing to 4.3 min.", "r²SCAN single point with band energies, 3 runs (58 atoms, 54 k-points, bands at 33 k-points, spin-polarised): 2.1 to 3.0 min each on 16 vCPUs (Intel Xeon), summing to 7.5 min.", "Together these used 3.1 vCPU-hours."]}}